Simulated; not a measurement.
{"series": "Reduction of M(IV) with only water's ligands, at a net charge of +1, to M(II), with a proton for each electron", "what_changes": "the element M", "about": "These values are gathered from the members' own records, and the series may have further members that aren't given here. A pair of members is compared in the methods that have both. The methods disagree on it if two put it in opposite orders, each by more than any stated margin, and it's otherwise too close to tell if one is within that margin. Signs are counted likewise. A percentage is null where the mean size is within the margin. Agreement between methods doesn't show that they're right.", "quantities": [{"quantity": "standard potential against the hydrogen electrode, in V, with 12 outer waters", "methods_and_checks": ["Single points in def2-TZVPD and SMD water, with any CCSD(T) in a local approximation (DLPNO) and near its basis limit, on B3LYP-D4's structures and vibrations of the lowest forms that a learned potential proposed, at 25 °C. Any CCSD(T) has ωB97M-V's outer waters. All methods share their arrangements, which scatter by about 6 kJ/mol a solute, so small differences between members may be chance. Against 76 potentials that were measured, or follow from measured constants, ωB97M-V's values with 12 outer waters were 0.20 V off on average (34% of their mean size), with a mean error of +0.12. The other methods' average misses were: PBE0-D3(BJ) 0.19, r²SCAN-D4 0.31, CCSD(T) 0.08 (on 12). Between like-charged cases that differ only in the ion or the ligand, the 104 changes were off by 35% of their measured mean size, and 96% of the 83 of 0.2 V or more had the right sign. Within one oxidation state, the 46 changes were off by 14% of their measured mean size, and 100% of the 35 of 0.2 V or more had the right sign. The check of ωB97M-V, whose marks were 0.3 V, 50% and 85%, was passed."], "members": [{"member": "Ge", "note": "[Ge(OH)₃(H₂O)₂]⁺ + 2 H⁺ + 2 e⁻ ⇌ [Ge(OH)(H₂O)₂]⁺ + 2 H₂O.", "ωB97M-V": -0.22, "PBE0-D3(BJ)": -0.22, "r²SCAN-D4": -0.34}, {"member": "Pd", "note": "[Pd(OH)₃(H₂O)₃]⁺ + 2 H⁺ + 2 e⁻ ⇌ [Pd(OH)(H₂O)₃]⁺ + 2 H₂O.", "ωB97M-V": 1.62, "PBE0-D3(BJ)": 1.56, "r²SCAN-D4": 1.1, "CCSD(T)": 1.52}, {"member": "Sn", "note": "[Sn(OH)₃(H₂O)₃]⁺ + 2 H⁺ + 2 e⁻ ⇌ [Sn(OH)(H₂O)₃]⁺ + 2 H₂O. Its record lists a doubt.", "ωB97M-V": 0.11, "PBE0-D3(BJ)": 0.21, "r²SCAN-D4": 0.04, "CCSD(T)": 0.07}, {"member": "Pt", "note": "[Pt(OH)₃(H₂O)₃]⁺ + 2 H⁺ + 2 e⁻ ⇌ [Pt(OH)(H₂O)₃]⁺ + 2 H₂O.", "ωB97M-V": 0.95, "PBE0-D3(BJ)": 0.94, "r²SCAN-D4": 0.67, "CCSD(T)": 0.91}], "agreement": {"margin": 0.05, "all methods": {"on_each_member's_sign": {"agree": 3, "disagree": 0, "too_close_to_tell": 1}, "on_each_pair's_order": {"agree": 6, "disagree": 0}}, "PBE0-D3(BJ) against ωB97M-V": {"on_each_member's_sign": {"agree": 4, "disagree": 0}, "on_each_pair's_order": {"agree": 6, "disagree": 0}, "mean_difference": 0.0075, "mean_absolute_difference_as_percent_of_the_mean_size": 5.9, "mean_absolute_difference_in_changes_between_members_as_percent_of_their_mean_size": 7.7}, "r²SCAN-D4 against ωB97M-V": {"on_each_member's_sign": {"agree": 3, "disagree": 0, "too_close_to_tell": 1}, "on_each_pair's_order": {"agree": 6, "disagree": 0}, "mean_difference": -0.247, "mean_absolute_difference_as_percent_of_the_mean_size": 34.1, "mean_absolute_difference_in_changes_between_members_as_percent_of_their_mean_size": 23.7}, "CCSD(T) against ωB97M-V": {"on_each_member's_sign": {"agree": 3, "disagree": 0}, "on_each_pair's_order": {"agree": 3, "disagree": 0}, "mean_difference": -0.06, "mean_absolute_difference_as_percent_of_the_mean_size": 6.7, "mean_absolute_difference_in_changes_between_members_as_percent_of_their_mean_size": 4.0}}}, {"quantity": "standard potential against the hydrogen electrode, in V, with no outer waters", "methods_and_checks": ["Single points in def2-TZVPD and SMD water, with any CCSD(T) in a local approximation (DLPNO) and near its basis limit, on B3LYP-D4's structures and vibrations of the lowest forms that a learned potential proposed, at 25 °C. Each species' form was chosen by ωB97M-V, allowing for outer waters, and so needn't be its lowest without them, or in another method. Against 76 potentials that were measured, or follow from measured constants, ωB97M-V's values with no outer waters were 0.47 V off on average (83% of their mean size), with a mean error of +0.43. The other methods' average misses were: PBE0-D3(BJ) 0.36, r²SCAN-D4 0.27, LC-ωPBE-D3(BJ) 0.44, CCSD(T) 0.29 (on 12). Between like-charged cases that differ only in the ion or the ligand, the 104 changes were off by 29% of their measured mean size, and 99% of the 83 of 0.2 V or more had the right sign. Within one oxidation state, the 46 changes were off by 18% of their measured mean size, and 100% of the 35 of 0.2 V or more had the right sign. The check of ωB97M-V, whose marks were 0.3 V, 50% and 85%, was missed."], "members": [{"member": "Ge", "note": "[Ge(OH)₃(H₂O)₂]⁺ + 2 H⁺ + 2 e⁻ ⇌ [Ge(OH)(H₂O)₃]⁺ + H₂O.", "ωB97M-V": -0.1, "PBE0-D3(BJ)": -0.11, "r²SCAN-D4": -0.24, "LC-ωPBE-D3(BJ)": -0.24, "CCSD(T)": -0.06}, {"member": "Pd", "note": "[Pd(OH)₃(H₂O)₃]⁺ + 2 H⁺ + 2 e⁻ ⇌ [Pd(OH)(H₂O)₃]⁺ + 2 H₂O.", "ωB97M-V": 1.71, "PBE0-D3(BJ)": 1.6, "r²SCAN-D4": 1.15, "LC-ωPBE-D3(BJ)": 1.77, "CCSD(T)": 1.61}, {"member": "Sn", "note": "[Sn(OH)₃(H₂O)₃]⁺ + 2 H⁺ + 2 e⁻ ⇌ [Sn(OH)(H₂O)₃]⁺ + 2 H₂O. Its record lists a doubt.", "ωB97M-V": 0.38, "PBE0-D3(BJ)": 0.44, "r²SCAN-D4": 0.28, "LC-ωPBE-D3(BJ)": 0.29, "CCSD(T)": 0.34}, {"member": "Pt", "note": "[Pt(OH)₃(H₂O)₃]⁺ + 2 H⁺ + 2 e⁻ ⇌ [Pt(OH)(H₂O)₃]⁺ + 2 H₂O.", "ωB97M-V": 1.08, "PBE0-D3(BJ)": 1.02, "r²SCAN-D4": 0.75, "LC-ωPBE-D3(BJ)": 1.07, "CCSD(T)": 1.05}], "agreement": {"margin": 0.05, "all methods": {"on_each_member's_sign": {"agree": 4, "disagree": 0}, "on_each_pair's_order": {"agree": 6, "disagree": 0}}, "PBE0-D3(BJ) against ωB97M-V": {"on_each_member's_sign": {"agree": 4, "disagree": 0}, "on_each_pair's_order": {"agree": 6, "disagree": 0}, "mean_difference": -0.03, "mean_absolute_difference_as_percent_of_the_mean_size": 7.3, "mean_absolute_difference_in_changes_between_members_as_percent_of_their_mean_size": 9.1}, "r²SCAN-D4 against ωB97M-V": {"on_each_member's_sign": {"agree": 4, "disagree": 0}, "on_each_pair's_order": {"agree": 6, "disagree": 0}, "mean_difference": -0.283, "mean_absolute_difference_as_percent_of_the_mean_size": 34.6, "mean_absolute_difference_in_changes_between_members_as_percent_of_their_mean_size": 25.6}, "LC-ωPBE-D3(BJ) against ωB97M-V": {"on_each_member's_sign": {"agree": 4, "disagree": 0}, "on_each_pair's_order": {"agree": 6, "disagree": 0}, "mean_difference": -0.045, "mean_absolute_difference_as_percent_of_the_mean_size": 9.2, "mean_absolute_difference_in_changes_between_members_as_percent_of_their_mean_size": 11.1}, "CCSD(T) against ωB97M-V": {"on_each_member's_sign": {"agree": 4, "disagree": 0}, "on_each_pair's_order": {"agree": 6, "disagree": 0}, "mean_difference": -0.0325, "mean_absolute_difference_as_percent_of_the_mean_size": 6.4, "mean_absolute_difference_in_changes_between_members_as_percent_of_their_mean_size": 7.0}}}]}